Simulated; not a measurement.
{"material": "amorphous Al₅₀Si₃₉Mg₁₁ oxide", "family": "amorphous high-κ oxides", "design": {"base": "Al", "second": "Si", "second_percent": 39, "third": "Mg", "third_percent": 11, "fourth": null, "fourth_percent": 0, "nitrogen": 0}, "nominal_atomic_percent": {"Al": 18.94, "Mg": 4.17, "O": 62.12, "Si": 14.77}, "method": "One cell of this glass, which learned potentials quenched from the melt and DFT then relaxed. One cell's values scatter about the glass's. Springs kept the hot anions from pairing. So fast a quench leaves more disorder than a real glass has, and the composition may really crystallise or unmix. VASP then calculated the cells in r²SCAN+rVV10 at one k-point, without spin. A learned potential proposes how the ions follow a strain or a field, and directions in which it slides are pinned. That can leave one cell's modulus a fifth too high. The moduli are Voigt's averages, an upper bound. Neighbours are counted within 1.32 times the cation's usual distance to its three nearest anions, and their means are over the cations. The mean bond length averages each kind of bond's median. The formation energy is from the elements' crystals and molecules, with no correction. The electrons' responses are plain r²SCAN's. The spectrum is of independent electrons on a finer mesh, with the empty bands raised by HSE06's shift. Tauc's line is fitted where α is 30,000 to 200,000 per cm, and no gap is given where it ends well below the cells' lowest transitions. The index is at 633 nm, from ε∞ in a finite field, with that spectrum's dispersion.", "check_against_measurements": {"summary": "Against measurements on dense films and bulk glasses of oxides and oxynitrides, this method's mean error, and its root-mean-square error in a change, were: density 1% low and 5% (45 cases); Young's modulus 18% low and 21% (29 cases); index 1% high and 3% (34 cases); dielectric constant κ 3% low and 37% (76 cases); Tauc gap 13% low and 23% (31 cases, and 1 with no value). Over amorphous materials of all sorts, they were 1% high and 2% for 50 bond lengths, and 1% high and 13% for 53 coordination numbers. No formation energy or thermal conductivity was compared.", "properties": {"density": {"bar": "met", "least_change_taken_as_resolved": "12%"}, "Young's modulus": {"bar": "missed, with an error in a change of 21% (23% among films), against a bar of 11% and 64% for predicting no change", "least_change_taken_as_resolved": "26%"}, "refractive index": {"bar": "missed, with an error in a change of 4.1% among films, against a bar of 3.5% and 19% for predicting no change", "least_change_taken_as_resolved": "7%"}, "dielectric constant κ": {"bar": "missed, with an error in a change of 37% (45% among films), against a bar of 15% and 90% for predicting no change", "least_change_taken_as_resolved": "57%"}, "Tauc gap": {"bar": "missed, with an error in a change of 23%, against a bar of 9% and 39% for predicting no change", "least_change_taken_as_resolved": "26%"}, "mean bond length": {"bar": "missed, with an error in a change of 2.7% among films, against a bar of 2% and 22% for predicting no change", "least_change_taken_as_resolved": "4%"}, "mean coordination number": {"bar": "missed, with an error in a change of 13% (15% among films), against a bar of 10% and 69% for predicting no change", "least_change_taken_as_resolved": "17%"}}}, "atoms_in_the_cell": {"Al": 18, "Mg": 4, "O": 61, "Si": 15}, "density_g_per_cm3": 2.949, "youngs_modulus_gpa": 128.43, "mean_coordination": 4.405, "mean_bond_length_angstrom": 1.776, "formation_energy_ev_per_atom": -3.061, "static_dielectric_constant": 7.579, "refractive_index": 1.628, "tauc_gap_ev": 5.946, "bulk_modulus_gpa": 100.412, "shear_modulus_gpa": 49.902, "electronic_dielectric_constant": 2.614, "hse06_gap_between_levels_at_gamma_ev": 5.532, "failures": [], "structure_from_the_learned_potential": {"cubic_cell_side_angstrom": 10.371, "positions_angstrom": {"Al": [[6.809, 8.47, 9.112], [3.818, 9.139, 8.045], [7.448, 2.905, 8.163], [7.68, 4.716, 1.252], [8.603, 9.14, 1.45], [1.631, 2.88, 8.903], [3.55, 3.703, 3.478], [8.977, 0.221, 8.438], [2.539, 3.478, 6.387], [7.918, 8.574, 6.328], [1.98, 10.066, 3.79], [10.046, 6.124, 1.749], [7.138, 2.147, 4.809], [4.319, 6.928, 3.288], [8.359, 5.158, 4.373], [6.829, 7.728, 3.866], [1.65, 7.051, 4.261], [9.499, 8.276, 3.774]], "Mg": [[9.906, 1.844, 0.144], [10.234, 1.439, 3.042], [5.696, 10.094, 3.731], [9.686, 2.851, 6.367]], "O": [[9.792, 4.23, 4.952], [1.731, 8.367, 0.129], [4.018, 5.157, 2.478], [3.232, 1.952, 5.963], [8.467, 6.97, 4.409], [5.184, 9.283, 9.393], [1.021, 3.003, 7.247], [0.768, 6.925, 5.839], [9.824, 0.8, 7.009], [3.794, 0.287, 0.941], [8.825, 7.079, 7.104], [1.159, 5.948, 0.804], [3.32, 2.439, 2.34], [7.85, 8.661, 0.042], [2.715, 7.424, 2.488], [5.395, 8.283, 2.917], [6.433, 0.549, 0.729], [9.009, 5.524, 0.236], [2.45, 10.008, 8.68], [8.418, 4.646, 8.297], [0.696, 5.804, 3.353], [5.117, 5.749, 6.414], [7.734, 2.973, 1.057], [0.32, 5.858, 8.367], [7.023, 3.902, 4.295], [6.681, 6.87, 8.393], [6.176, 5.499, 0.967], [0.449, 8.411, 8.078], [6.796, 1.43, 3.084], [3.491, 7.54, 7.521], [3.636, 10.271, 4.331], [7.749, 9.44, 7.87], [0.231, 3.236, 2.577], [7.722, 2.588, 6.514], [3.338, 6.895, 4.849], [7.934, 9.065, 3.085], [9.765, 7.875, 1.98], [0.116, 3.557, 9.643], [2.595, 5.183, 6.686], [1.794, 1.924, 0.066], [8.894, 1.426, 4.622], [0.94, 8.63, 3.91], [9.295, 9.229, 5.397], [3.732, 6.488, 0.292], [4.879, 1.532, 9.291], [2.024, 3.821, 4.457], [8.921, 0.7, 1.563], [5.907, 6.153, 4.006], [8.647, 5.255, 2.593], [0.834, 0.688, 4.721], [5.708, 1.171, 5.197], [5.959, 3.695, 8.487], [10.295, 10.303, 9.637], [1.542, 0.5, 2.249], [4.316, 3.838, 0.187], [8.367, 1.733, 9.099], [4.609, 3.912, 4.822], [6.544, 8.643, 5.342], [3.238, 3.29, 8.326], [7.358, 5.317, 6.065], [4.472, 10.101, 6.846]], "Si": [[5.839, 4.934, 5.146], [4.597, 5.246, 0.921], [5.047, 0.308, 10.306], [0.587, 4.207, 3.79], [9.825, 0.383, 5.48], [7.633, 5.951, 7.521], [2.628, 1.372, 1.37], [7.406, 1.498, 1.624], [1.173, 9.272, 9.273], [9.779, 4.946, 9.308], [4.213, 0.76, 5.681], [0.16, 7.052, 7.274], [3.631, 6.352, 6.463], [2.311, 7.063, 0.92], [4.619, 3.126, 9.135]]}}, "structure_relaxed_by_dft": {"cubic_cell_side_angstrom": 10.369, "positions_angstrom": {"Al": [[6.804, 8.467, 9.114], [3.818, 9.138, 8.051], [7.439, 2.904, 8.163], [7.679, 4.724, 1.252], [8.604, 9.142, 1.451], [1.627, 2.872, 8.901], [3.552, 3.698, 3.478], [8.964, 0.227, 8.448], [2.527, 3.471, 6.384], [7.914, 8.575, 6.336], [1.98, 10.065, 3.794], [10.043, 6.125, 1.746], [7.139, 2.15, 4.808], [4.322, 6.927, 3.291], [8.363, 5.159, 4.37], [6.832, 7.725, 3.863], [1.655, 7.05, 4.246], [9.497, 8.277, 3.779]], "Mg": [[9.913, 1.847, 0.149], [10.228, 1.426, 3.051], [5.719, 10.089, 3.732], [9.672, 2.866, 6.383]], "O": [[9.795, 4.226, 4.95], [1.722, 8.362, 0.125], [4.017, 5.159, 2.48], [3.244, 1.956, 5.968], [8.467, 6.966, 4.4], [5.179, 9.281, 9.39], [1.016, 2.992, 7.244], [0.776, 6.924, 5.827], [9.81, 0.805, 7.022], [3.788, 0.283, 0.938], [8.825, 7.079, 7.096], [1.154, 5.94, 0.799], [3.321, 2.435, 2.341], [7.85, 8.656, 0.042], [2.712, 7.415, 2.489], [5.391, 8.287, 2.923], [6.43, 0.55, 0.729], [9.006, 5.526, 0.232], [2.45, 10.01, 8.68], [8.421, 4.642, 8.29], [0.704, 5.796, 3.346], [5.118, 5.748, 6.409], [7.726, 2.983, 1.056], [0.32, 5.866, 8.363], [7.032, 3.901, 4.287], [6.686, 6.868, 8.395], [6.177, 5.511, 0.968], [0.447, 8.422, 8.062], [6.796, 1.438, 3.086], [3.483, 7.542, 7.518], [3.634, 10.27, 4.333], [7.743, 9.439, 7.877], [0.234, 3.22, 2.574], [7.712, 2.588, 6.512], [3.336, 6.888, 4.847], [7.93, 9.071, 3.085], [9.758, 7.872, 1.982], [0.118, 3.556, 9.636], [2.598, 5.175, 6.687], [1.789, 1.921, 0.065], [8.891, 1.423, 4.624], [0.935, 8.629, 3.907], [9.289, 9.225, 5.402], [3.729, 6.485, 0.287], [4.882, 1.536, 9.285], [2.028, 3.814, 4.459], [8.914, 0.7, 1.561], [5.907, 6.155, 4.002], [8.656, 5.25, 2.591], [0.836, 0.68, 4.73], [5.718, 1.162, 5.196], [5.955, 3.705, 8.478], [10.286, 10.301, 9.64], [1.537, 0.501, 2.256], [4.326, 3.835, 0.192], [8.362, 1.742, 9.104], [4.618, 3.905, 4.812], [6.542, 8.631, 5.345], [3.231, 3.295, 8.33], [7.361, 5.317, 6.057], [4.476, 10.097, 6.85]], "Si": [[5.844, 4.931, 5.139], [4.596, 5.247, 0.921], [5.045, 0.31, 10.303], [0.592, 4.2, 3.785], [9.821, 0.383, 5.493], [7.633, 5.947, 7.516], [2.622, 1.368, 1.37], [7.402, 1.504, 1.622], [1.167, 9.274, 9.268], [9.78, 4.949, 9.303], [4.221, 0.757, 5.682], [0.166, 7.056, 7.263], [3.627, 6.35, 6.459], [2.307, 7.06, 0.918], [4.616, 3.129, 9.13]]}}, "run_times": ["melt and quench on the learned potential PET-MAD-S 1.6, 6 runs (97 to 103 atoms): 4,091 to 4,625 s each on 4 vCPUs (AMD EPYC, Intel Xeon).", "r²SCAN+rVV10 relaxation in VASP, 6 runs (97 to 103 atoms): 149 to 355 s each on 16 vCPUs (AMD EPYC, Intel Xeon).", "r²SCAN response to a field in VASP, 4 runs (97 to 103 atoms): 546 to 875 s each on 16 vCPUs (AMD EPYC, Intel Xeon).", "r²SCAN+rVV10 force constants in VASP, 4 runs (97 to 103 atoms): 425 to 705 s each on 16 vCPUs (AMD EPYC).", "r²SCAN+rVV10 elastic constants in VASP, 6 runs (97 to 103 atoms): 556 to 1,052 s each on 16 vCPUs (AMD EPYC, Intel Xeon).", "HSE06 levels in VASP, 4 runs (97 to 103 atoms): 86 to 135 s each on 16 vCPUs (AMD EPYC, Intel Xeon).", "r²SCAN optical spectrum in VASP, 4 runs (97 to 103 atoms): 378 to 632 s each on 16 vCPUs (AMD EPYC, Intel Xeon)."]}